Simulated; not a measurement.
{"film": "CoSi", "face": "CoSi(100)", "precursor": "Co(CH2CHCH2)(CO)3", "co_reactants": ["SiH4"], "about": "A calculated cycle of thermal atomic layer deposition (ALD), in growth on one face of the film itself, so it says nothing of nucleation on another material. Its values are calculated, and use a measurement only where they say so. The precursor and the process may never have been tried, and volatility wasn't calculated. * marks an adsorbed species, (g) a gas and (s) a solid. Formulas show which atoms are joined, and no multiple bonds.", "caveat": "In rev-vdW-DF2's tests of this slab with Cl, CO and an adatom, a finer k-mesh than the energies' moved an energy of adsorption by up to 0.008 eV (0.5%), a wider cell (where the site was the same) by 0.005 eV (0.3%), and more held layers by 0.01 eV (0.7%), where the percentages are of those energies' mean size. The clean slab has no moment in rev-vdW-DF2, but r²SCAN+rVV10 has a magnetic state that is 20 meV an atom lower, which isn't used.", "series": ["Thermal ALD on CoSi(100) with SiH4, in which the metal's precursor changes", "Thermal ALD on CoSi(100) from Co(CH2CHCH2)(CO)3, in which the co-reactant changes", "Thermal ALD from Co(CH2CHCH2)(CO)3 and SiH4, in which the film or its face changes"], "conditions": "Co(CH2CHCH2)(CO)3 at 10 Pa for 2 s, then SiH4 at 100 Pa for 10 s, each followed by 5 s in vacuum.", "method": {"slab": "The slab was cut from the crystal at rev-vdW-DF2's lattice (a = 4.419 Å), and is 7.5 Å thick, with its lowest 50% of atoms held and Co and Si outermost. In rev-vdW-DF2 it had the lowest surface energy, by only 1 to 3%, of 29 endings of 6 low-index faces that aren't polar, each in its smallest cell, at chemical potentials midway between those of the film's equilibria with its two neighbouring solids.", "dft": "Plane-wave PAW DFT in our DFT code. Each adsorbed fragment and each step was calculated alone on a slab about 11 to 14 Å wide. Learned potentials proposed poses and paths, and rev-vdW-DF2 gave the structures and the adsorbates' harmonic vibrations. r²SCAN+rVV10, optB88-vdW and RPBE are single points on those. optB88-vdW is close kin to rev-vdW-DF2, so their agreement shows little. RPBE has no dispersion, and can leave a molecule unbound on those structures, which acts as a false barrier to its landing, so its kinetics means little for bulky precursors. r²SCAN+rVV10 would make this slab a magnet, so for states with a moment it ran without spin, and rev-vdW-DF2's change with spin was added. ", "network": "The steps were listed by rule: the loss of each ligand, the scissions of small fragments, chosen transfers of H and of ligands, and the ways to volatile products. A step outside that list may be faster. A metal complex or silane that any of our cycles doses is taken only in the pose in which it lands, even where a step makes it on the face. Some have a form that is lower by 0.2 to about 2 eV, so such a step can be far too slow. A larger ligand breaks down only by the one or two routes that a rough search with the learned potential PET-MAD found easiest, and takes H in one order. That choice matters: for one Ru precursor, adding other cycles' carbon fragments cut the growth 7 to 600 times, and the precursor's own deposition thousands of times.", "rates": "Harmonic transition-state theory, on the adsorbates' own modes less a saddle's lowest, with those under 50 cm⁻¹ raised to that, and ideal gases with their full entropy. There's no tunnelling, and equivalent paths count once. Diffusion and a molecule's landing in its adsorbed state are assumed to have no barrier. An atom joins or leaves a solid, with no barrier, as a bare adatom. On a flat face a lone one usually lies well above the solid, so the last ligand may leave more easily at a real step or island. A metal atom can also do so with one of the face's O, as at a kink, and in a further run with one halogen. Either can give etching, which may or may not be real. Where DFT's layers of a compound film's own elements, or of Al or Zn, gather into islands, atoms also pass straight between those and the solids, which can speed etching as well as growth, though a step's values are a lone adatom's. Other atoms first have to leave theirs.", "simulation": "Our own mean-field rate equations, with 15 sites a nm² and nothing fitted to measurements, ran from the clean face for up to 100 cycles. Residues can go on building up for thousands, so even a growth that isn't marked as still changing may later fall, or stop. By-products never return, one with a metal, Si or B but no C or H leaves no faster than its vapour pressure in that functional allows (where it isn't also a reactant, and the calculated solids and 100 Pa of O2 can make it up; RPBE's is often many powers of ten above the others', and can give false etching), and the face keeps its structure. In a cycle, residues stay on top and block the face, and a solid that their chemical potentials favour is only noted. The precursor was also run by itself, on the steps that all its cycles on this face share, and once more with its metal's carbides, nitrides, oxides and phosphides free to grow and one atomic layer of the film within reach. Any carbon of its own can also become graphite, with no barrier, in a third such run, and in no other. In those three its own O, and its N except on a nitride, are crowded as its other fragments are. No other solid has a surface of its own, so the model can miss the growth of an oxide that ends a real window. The cycles ended sooner only where they repeated exactly, or were very slow to integrate. Any others are marked as still changing if their deposit varied by over 5% plus 0.005 atoms a nm² in the last 30, unless they swing. A swing's mean can depend on the time steps. The metal and each calculated compound of the film's two elements can grow, with no barrier to nucleation or to mixing, though a bare metal atom reaches a compound only through its pure solid, and one atomic layer of the earlier film can react in each cycle, or in the whole of a reactant's run by itself. Many windows rest on that depth. Si or B that nothing takes up stays adsorbed, so its dose limits itself by assumption. Bare foreign adatoms that are under 1e-20 a site name no solid, unless the face also holds islands of them, or bare carbon chains.", "crowding": "A fragment's binding weakens as in DFT's layers of it, or of one with the same two or more atoms other than H, and steeply beyond the densest, which a small cell can make too sharp for a large ligand. Any other, and NH3, is raised by the layer's spreading pressure times its van der Waals footprint, and if it's volatile by at most its binding. Any attraction in DFT's layers is left out, unless single atoms gather into islands. A gas with a calculated vapour pressure counts as volatile above 1e-4 Pa, a sharp switch that can itself start or stop the growth. Only this cycle's own layers lend their curves, so another cycle on this face may crowd the same fragment differently. A molecule that may lie on top of the layer takes almost no room, so one that evaporates slowly can pile up past a layer. A metal complex's saddle is raised as its reactants are, and any other by the mean of its two sides. There are no hydrogen bonds between unlike species, so NH3 and H2O are hindered too much. In 5678 of our rev-vdW-DF2 calculations of a fragment or a saddle in a layer of another, made after this rule was chosen, the mean rise was 0.52 eV, and 0.80 eV by this rule, whose mean error was 0.50 eV (77% of the rises' mean size). 40% of those layers were of O, CO, Cl or F, and 75% on pure metals. A full layer can jam, since a step's products need their whole size in it, which can give a false lack of growth. Growth can be very sensitive to those sizes: making one residue 7% smaller cut one cycle's a hundredfold, and giving fragments that differ only in H their own sizes, in place of one, moved some onsets by over 200 K, in several functionals alike. The model also assumes that H crowds only H, that bare metal atoms crowd only each other, that a co-reactant's own O, N, halogen, Si, B, Al or Zn species crowd only each other (but for O beside a halide or oxide precursor), and that all the rest crowd each other. In DFT's layers those groups do crowd each other. The assumption stands in for a real layer's defects and for reactions on top of it, so the groups' amounts can add up to more than a real face holds. One further run has a single group. Where a layer was calculated in two cells, and its lone fragment binds more strongly in the wider one than in the narrower, that gain is left out, as is any smaller repulsion."}, "checks_against_measurements": ["This model missed our pass mark against published processes (70% of each outcome right, and temperatures within 50 K, better than guessing their median and 75% in order). So did an earlier version, whose cases guided its changes. It ran at its own doses, on flat faces, and is fitted to no case, but wasn't built blind to any. Growth counted, self-limited or not, at any temperature that the paper tried, unless one foreign solid stayed favoured. The figures are rev-vdW-DF2's. Its new cases are too few for a pass. Of 6 processes that grew the metal, it grew it in 3, but all of those are just old cases with one more dose. In 6 that grew an oxide or a nitride, it grew no metal, but nothing else either. For 7 precursors, its temperatures of decomposition were a mean 219 K from the published ones (42% of the absolute temperature; +162 K with its sign), or 120 K (23%; +40 K) if their carbon can become graphite, against 85 K for guessing their median. Many of the published ones are only upper bounds, and one is disputed. On the old cases, which are no test of the changes, it grew the metal in 19 of the 24 that did (RPBE in 4, and rev-vdW-DF2 in 2 if every adsorbate crowds every other), and wrongly in 3 of the 11 that didn't. It was off by 78 K (16%; +58 K) in 18 lowest reported temperatures of growth, against 47 K for guessing, and by 267 K (50%; +255 K) in 8 of decomposition, or 126 K (24%; +37 K) with graphite, against 86 K. Temperatures outside 50 to 650 °C count as those ends, and without graphite 9 of the 15 precursors didn't decompose below 650 °C. Most of the processes that grew the metal burn the ligands of Ru, Rh or Ir, and none confirms the model's growth from a chloride, or of a silicide or an aluminide.", "Against the tabulated enthalpies of 26 whole reactions of 12 precursors (halides, carbonyls and RuO₄), for each molecule of precursor, the mean absolute error was 1.57 eV (47% of the mean size) in rev-vdW-DF2, 1.59 (47%) in r²SCAN+rVV10, 1.94 (57%) in optB88-vdW and 1.76 (52%) in RPBE. Every one was too far uphill in every method, so the methods' spread doesn't show this error. VASP repeated three of them in all but RPBE, and was a further 0.05 to 0.36 eV uphill (2% to 13% of the error). In rev-vdW-DF2, 93 differences between them of over 0.3 eV (5.1 on average) were 15% off, and 95% had the right sign. So rev-vdW-DF2 missed our pass mark (0.5 eV and 15%). For 3 that burn two precursors' ligands, the mean absolute error was 5.53 eV (8.9% of the mean size) in rev-vdW-DF2, 4.46 (7.1%) in r²SCAN+rVV10, 5.67 (9.1%) in optB88-vdW and 4.88 (7.8%) in RPBE. So rev-vdW-DF2 missed our pass mark (the same).", "Against 15 barriers of small molecules on Ru, Rh, Ir and NiAl, derived from measurements (three are those of functionals that match molecular beams, one of them RPBE), the mean absolute error was 0.41 eV (46% of the mean size) in rev-vdW-DF2, 0.50 (55%) in r²SCAN+rVV10, 0.35 (39%) in optB88-vdW and 0.16 (18%) in RPBE. On average rev-vdW-DF2 put the 7 from the gas 0.56 eV (77%) too low, the 5 splittings on the surface 0.29 eV (31%) too low and the 3 recombinations 0.28 eV (22%) too high. In rev-vdW-DF2, 29 differences between them of over 0.2 eV (0.87 on average) were 58% off, and 86% had the right sign. So rev-vdW-DF2 missed our pass mark (0.2 eV and 25%, with differences under 50% off and 85% right in sign). RPBE met it. Trends between faces are barely tested. No measured case had a halogen, a precursor or a large ligand, or was on Mo or a silicide.", "Against 9 binding energies of H, O and small molecules on Ru, Rh and Ir, derived from measurements, the mean absolute error was 0.33 eV (29% of the mean size) in rev-vdW-DF2, 0.49 (43%) in r²SCAN+rVV10, 0.33 (29%) in optB88-vdW and 0.29 (25%) in RPBE. In rev-vdW-DF2, all of them were too strong. RPBE's error is mostly that of NH₃ and two alkanes, which it binds too weakly or not at all. In rev-vdW-DF2, 7 differences between them of over 0.2 eV (0.61 on average) were 25% off, and 100% had the right sign. So rev-vdW-DF2 missed our pass mark (0.2 eV and 25%, with differences under 50% off and 85% right in sign). Trends between faces are barely tested. No measured case had a halogen, a precursor or a large ligand, or was on Mo or a compound."], "this_network": {"fragments": 56, "steps": {"with a saddle": 82, "with no saddle on their lowest proposed path": 4}, "layers": 15}, "how_steps_are_given": "All are for the bare face, and count from reactants that lie apart, so crowding changes them. A rate is the constant times each reactant's coverage, and a landing's is for one site at its dose's pressure. The bonds and the prefactor are rev-vdW-DF2's, and the prefactor goes with the electronic barrier at 300 °C. The lists of fastest steps rank only scissions, chosen transfers and desorption, and not additions or most other reverse steps, which may be faster.", "cycle": {"simulation": "rev-vdW-DF2's at 250 °C", "outcome": "growth, off the film's composition, with solid C favoured; the deposit rises steeply with a longer dose of Co(CH2CHCH2)(CO)3, to several layers", "its last cycle's balance for each Co atom, to two figures, without traces but with side reactions, which an endless supply of gas can make huge": "Co(CH2CHCH2)(CO)3(g) + 2 SiH4(g) → CoSi2(s) + 1.4 C2H2(g) + 3 CO(g) + 4.9 H2(g)", "route": "One closed route along that cycle's net flows, for one unit of CoSi2. Others run beside it, so its net reaction needn't be the balance.", "net": {"reaction": "Co(CH2CHCH2)(CO)3(g) + 2 SiH4(g) → CoSi2(s) + 3/2 C2H2(g) + 3 CO(g) + 5 H2(g)", "electronic energy, and free energy at 200, 300 and 400 °C with each gas at 1 bar, in eV": {"rev-vdW-DF2": [4.17, -0.39, -1.21, -2.05], "r²SCAN+rVV10": [4.53, -0.03, -0.85, -1.69], "optB88-vdW": [4.34, -0.22, -1.04, -1.88], "RPBE": [4.08, -0.47, -1.29, -2.13]}, "agreement": "The functionals agree on the sign at 300 °C, where they differ by up to 0.44 eV, or 40% of its mean size.", "by_other_methods": {"about": "Enthalpy at 298 K, partly from measurement. The gases and the solid's free atoms are in each method, in Gaussians, with rev-vdW-DF2's vibrations. The atoms condense by their elements' measured enthalpies of sublimation (CRC Handbook, 2000), and a compound forms from its elements in rev-vdW-DF2. It has no spin–orbit coupling, whose lowering of a heavy atom would put deposition further downhill. No rate or simulation uses it. Against the tabulated enthalpies of 12 reductions of gaseous halides and oxides by H₂, the mean absolute error was 0.46 eV (20% of the mean size) in ωB97M-V, 0.55 (23%) in ωB97M(2) and 0.35 (15%) in CCSD(T). So ωB97M-V missed our pass mark (0.5 eV and 15%). On the 26 reactions by which the slabs' methods were checked, the mean absolute error was 0.72 eV (21% of the mean size) in ωB97M-V, 0.85 (25%) in ωB97M(2) and 0.32 (9.4%) in CCSD(T). On the 3 that burn ligands, the mean absolute error was 1.68 eV (2.7% of the mean size) in ωB97M-V, 1.68 (2.7%) in ωB97M(2) and 0.32 (2.1%) in CCSD(T) (on the 1 that gave a value). No scored case had Rh or Ir. The double hybrid ωB97M(2) can break down on Ni and Co complexes: it gives 4.0 eV for Ni(CO)4 → Ni + 4 CO, over twice CCSD(T)'s 1.9. No scored case had Co.", "enthalpy_at_25_°C_eV": {"ωB97M-V": 1.38, "ωB97M(2)": 5.02}}}, "doses": [{"dose": "Co(CH2CHCH2)(CO)3", "sum": "Co(CH2CHCH2)(CO)3(g) + 2 Si* → CoSi2(s) + 3/2 C2H2(g) + 3 CO(g) + H2(g)", "steps": [{"step": "Co(CH2CHCH2)(CO)3(g) → Co(CH2CHCH2)(CO)3*", "rev-vdW-DF2": [-2.01, 0.0, 3.8, 3.7, 3.7], "r²SCAN+rVV10": [-2.34, 0.0, 3.8, 3.7, 3.7], "optB88-vdW": [-1.94, 0.0, 3.8, 3.7, 3.7], "RPBE": [-0.17, 0.0, -1.5, -1.6, -1.7]}, {"step": "Co(CH2CHCH2)(CO)3* → Co(CH2CHCH2)(CO)2* + CO*", "rev-vdW-DF2": [-1.94, 0.36, 9.9, 10.6, 11.1], "r²SCAN+rVV10": [-1.96, 0.41, 9.3, 10.1, 10.7], "optB88-vdW": [-1.92, 0.27, 10.8, 11.4, 11.7], "RPBE": [-2.08, 0.05, 13.0, 13.1, 13.1], "bonds_at_the_saddle": "Co–C 3.15 Å", "log10_prefactor": 13.7}, {"step": "Co(CH2CHCH2)(CO)2* → Co(CH2CHCH2)(CO)* + CO*", "rev-vdW-DF2": [-0.62, 0.22, 10.4, 10.9, 11.2], "r²SCAN+rVV10": [-0.71, 0.22, 10.4, 10.9, 11.2], "optB88-vdW": [-0.57, 0.22, 10.5, 10.9, 11.2], "RPBE": [-0.75, 0.13, 11.5, 11.7, 11.9], "bonds_at_the_saddle": "Co–C 2.35 Å", "log10_prefactor": 12.9}, {"step": "Co(CH2CHCH2)(CO)* → Co(CH2CHCH2)* + CO*", "rev-vdW-DF2": [-0.12, 0.35, 9.4, 10.2, 10.7], "r²SCAN+rVV10": [-0.2, 0.32, 9.8, 10.5, 11.0], "optB88-vdW": [-0.16, 0.28, 10.1, 10.8, 11.2], "RPBE": [-0.27, 0.23, 10.7, 11.2, 11.6], "bonds_at_the_saddle": "Co–C 2.37 Å", "log10_prefactor": 13.3}, {"step": "Co(CH2CHCH2)* → Co(CH2CHCH)* + H*", "rev-vdW-DF2": [0.5, 0.69, 6.3, 7.4, 8.2], "r²SCAN+rVV10": [0.53, 0.72, 6.0, 7.2, 8.0], "optB88-vdW": [0.52, 0.75, 5.7, 6.9, 7.8], "RPBE": [0.56, 0.73, 5.9, 7.1, 7.9], "bonds_at_the_saddle": "C–H 1.78 Å", "log10_prefactor": 13.5}, {"step": "Co(CH2CHCH)* → Co* + CH2CHCH*", "rev-vdW-DF2": [0.58, 1.41, -1.7, 0.8, 2.5], "r²SCAN+rVV10": [0.68, 1.61, -3.9, -1.0, 1.0], "optB88-vdW": [0.57, 1.4, -1.7, 0.8, 2.6], "RPBE": [0.54, 1.4, -1.7, 0.8, 2.6], "bonds_at_the_saddle": "Co–C 2.48 Å", "log10_prefactor": 13.1}, {"step": "CH2CHCH* → CH2CHC* + H*", "rev-vdW-DF2": [0.43, 0.91, 4.9, 6.4, 7.4], "r²SCAN+rVV10": [0.45, 0.98, 4.2, 5.8, 6.9], "optB88-vdW": [0.46, 0.96, 4.4, 5.9, 7.1], "RPBE": [0.59, 1.1, 2.9, 4.7, 6.0], "bonds_at_the_saddle": "C–H 1.56 Å", "log10_prefactor": 14.4}, {"step": "CH2CHC* → CHC* + CH2*", "rev-vdW-DF2": [0.9, 1.49, -2.0, 0.6, 2.5], "r²SCAN+rVV10": [0.89, 1.48, -1.9, 0.7, 2.5], "optB88-vdW": [0.83, 1.53, -2.4, 0.3, 2.2], "RPBE": [0.67, 1.53, -2.4, 0.3, 2.2], "bonds_at_the_saddle": "C–C 2.14 Å", "log10_prefactor": 13.7}, {"step": "CO* → CO(g)", "times": "3", "rev-vdW-DF2": [2.08, 2.08, -5.6, -1.9, 0.6], "r²SCAN+rVV10": [2.26, 2.26, -7.5, -3.5, -0.7], "optB88-vdW": [2.04, 2.04, -5.2, -1.6, 0.9], "RPBE": [1.72, 1.72, -1.7, 1.3, 3.4], "log10_prefactor": 16.4}, {"step": "CH2* → CH* + H*", "rev-vdW-DF2": [0.2, 0.61, 7.7, 8.6, 9.3], "r²SCAN+rVV10": [0.07, 0.6, 7.8, 8.7, 9.4], "optB88-vdW": [0.24, 0.69, 6.8, 7.9, 8.7], "RPBE": [0.38, 0.79, 5.8, 7.1, 8.0], "bonds_at_the_saddle": "C–H 1.73 Å", "log10_prefactor": 14.0}, {"step": "CHC* + H* → C2H2*", "rev-vdW-DF2": [-0.6, 0.18, 10.6, 10.9, 11.1], "r²SCAN+rVV10": [-0.57, 0.17, 10.8, 11.1, 11.3], "optB88-vdW": [-0.53, 0.3, 9.3, 9.9, 10.3], "RPBE": [-0.45, 0.52, 7.1, 8.0, 8.7], "bonds_at_the_saddle": "C–H 1.78 Å", "log10_prefactor": 12.5}, {"step": "2 CH* → C2H2*", "times": "1/2", "rev-vdW-DF2": [-0.08, 1.26, 0.0, 2.3, 3.9], "r²SCAN+rVV10": [0.16, 1.41, -1.7, 0.9, 2.7], "optB88-vdW": [-0.03, 1.32, -0.7, 1.7, 3.4], "RPBE": [-0.23, 1.24, 0.2, 2.4, 4.0], "bonds_at_the_saddle": "C–C 2.10 Å", "log10_prefactor": 13.3}, {"step": "C2H2* → C2H2(g)", "times": "3/2", "rev-vdW-DF2": [2.07, 2.07, -4.1, -0.4, 2.2], "r²SCAN+rVV10": [2.26, 2.26, -6.2, -2.1, 0.7], "optB88-vdW": [1.93, 1.93, -2.7, 0.8, 3.2], "RPBE": [1.34, 1.34, 3.7, 6.0, 7.7], "log10_prefactor": 17.8}, {"step": "2 H* → H2*", "rev-vdW-DF2": [-0.21, 0.22, 11.6, 12.0, 12.3], "r²SCAN+rVV10": [-0.26, 0.16, 12.2, 12.5, 12.7], "optB88-vdW": [-0.2, 0.26, 11.1, 11.6, 11.9], "RPBE": [-0.21, 0.26, 11.1, 11.6, 11.9], "bonds_at_the_saddle": "H–H 1.97 Å", "log10_prefactor": 13.9}, {"step": "H2* → H2(g)", "rev-vdW-DF2": [0.66, 0.66, 8.5, 9.6, 10.3], "r²SCAN+rVV10": [0.83, 0.83, 6.6, 8.0, 9.0], "optB88-vdW": [0.59, 0.59, 9.2, 10.2, 10.8], "RPBE": [0.44, 0.44, 10.8, 11.5, 11.9], "log10_prefactor": 15.3}, {"step": "Co* → Co(s)", "note": "r²SCAN+rVV10's energy is left out, since the adatom's borrowed change with spin wouldn't cancel against the solid's own. That functional's simulation still uses it.", "reaction_energy_eV": {"rev-vdW-DF2": -1.12, "optB88-vdW": -1.08, "RPBE": -0.96}}, {"step": "1/2 Co(s) + Si* → 1/2 CoSi2(s)", "times": "2", "reaction_energy_eV": {"rev-vdW-DF2": -0.59, "r²SCAN+rVV10": -0.55, "optB88-vdW": -0.58, "RPBE": -0.57}}]}, {"dose": "SiH4", "sum": "2 SiH4(g) → 4 H2(g) + 2 Si*", "steps": [{"step": "SiH4(g) → SiH4*", "times": "2", "rev-vdW-DF2": [-1.07, 0.0, 5.2, 5.1, 5.1], "r²SCAN+rVV10": [-1.32, 0.0, 5.2, 5.1, 5.1], "optB88-vdW": [-0.95, 0.0, 5.2, 5.1, 5.1], "RPBE": [-0.51, 0.0, 5.2, 5.1, 5.1]}, {"step": "SiH4* → SiH3* + H*, with no saddle by assumption", "times": "2", "note": "Many starts of SiH4* fell apart as they relaxed on the learned potential PET-MAD, so the simulation lets it split and rejoin with no saddle, beside any path that has one. DFT didn't test that.", "reaction_energy_eV": {"rev-vdW-DF2": -0.36, "r²SCAN+rVV10": -0.41, "optB88-vdW": -0.27, "RPBE": -0.25}}, {"step": "SiH3* → SiH2* + H*", "times": "2", "rev-vdW-DF2": [0.04, 0.2, 11.6, 11.9, 12.1], "r²SCAN+rVV10": [-0.02, 0.16, 12.1, 12.3, 12.5], "optB88-vdW": [0.09, 0.25, 11.1, 11.5, 11.8], "RPBE": [0.06, 0.18, 11.8, 12.1, 12.3], "bonds_at_the_saddle": "Si–H 2.28 Å", "log10_prefactor": 13.7}, {"step": "SiH2* → SiH* + H*", "times": "2", "rev-vdW-DF2": [0.24, 0.24, 11.4, 11.8, 12.0], "r²SCAN+rVV10": [0.4, 0.4, 9.8, 10.5, 11.0], "optB88-vdW": [0.25, 0.25, 11.4, 11.8, 12.0], "RPBE": [0.24, 0.24, 11.3, 11.7, 11.9], "bonds_at_the_saddle": "Si–H 2.51 Å", "log10_prefactor": 13.9}, {"step": "SiH* → Si* + H*", "times": "2", "rev-vdW-DF2": [-0.04, 0.01, 12.9, 12.9, 13.0], "r²SCAN+rVV10": [-0.05, 0.0, 13.0, 13.1, 13.1], "optB88-vdW": [-0.04, 0.03, 12.7, 12.8, 12.8], "RPBE": [-0.05, 0.02, 12.9, 12.9, 13.0], "bonds_at_the_saddle": "Si–H 2.17 Å", "log10_prefactor": 13.1}, {"step": "2 H* → H2*", "times": "4", "values": "as above"}, {"step": "H2* → H2(g)", "times": "4", "values": "as above"}]}]}, "competing_reactions": {"fastest_steps_of_each_reactant_and_ligand": {"Co(CH2CHCH2)(CO)3*": [{"step": "Co(CH2CHCH2)(CO)3* → Co(CH2CHCH2)(CO)2* + CO*", "values": "as above"}, {"step": "Co(CH2CHCH2)(CO)3* → Co(CH2CHCH)(CO)3* + H*", "rev-vdW-DF2": [-0.29, 0.55, 9.0, 9.9, 10.5], "r²SCAN+rVV10": [-0.31, 0.59, 8.7, 9.6, 10.3], "optB88-vdW": [-0.21, 0.54, 9.1, 10.0, 10.6], "RPBE": [-0.19, 0.28, 11.9, 12.3, 12.5], "bonds_at_the_saddle": "C–H 1.54 Å", "log10_prefactor": 14.8}, {"step": "Co(CH2CHCH2)(CO)3* + H* → Co(CO)3* + CH3CHCH2*", "note": "Its top is the highest of several saddles.", "rev-vdW-DF2": [-1.77, 0.81, 5.2, 6.8, 7.9], "r²SCAN+rVV10": [-1.74, 0.96, 3.7, 5.5, 6.8], "optB88-vdW": [-1.8, 0.76, 5.7, 7.2, 8.2], "RPBE": [-2.16, 0.65, 7.0, 8.2, 9.1], "bonds_at_the_saddle": "Co–C 2.06 Å, C–H 1.73 Å", "log10_prefactor": 13.9}, {"step": "Co(CH2CHCH2)(CO)3* → Co(CH2CHCH2)(CO)3(g)", "rev-vdW-DF2": [2.01, 2.01, -1.3, 2.3, 4.8], "r²SCAN+rVV10": [2.34, 2.34, -4.9, -0.6, 2.3], "optB88-vdW": [1.94, 1.94, -0.7, 2.9, 5.3], "RPBE": [0.17, 0.17, 13.0, 13.1, 13.1], "log10_prefactor": 20.0}], "SiH4*": [{"step": "SiH4* → SiH3* + H*", "rev-vdW-DF2": [-0.36, 0.09, 12.0, 12.1, 12.2], "r²SCAN+rVV10": [-0.41, 0.17, 11.1, 11.4, 11.6], "optB88-vdW": [-0.27, 0.07, 12.2, 12.3, 12.4], "RPBE": [-0.25, 0.11, 11.7, 11.9, 12.0], "bonds_at_the_saddle": "Si–H 1.93 Å", "log10_prefactor": 12.9}, {"step": "SiH4* → SiH4(g)", "rev-vdW-DF2": [1.07, 1.07, 4.8, 6.7, 8.0], "r²SCAN+rVV10": [1.32, 1.32, 2.1, 4.5, 6.1], "optB88-vdW": [0.95, 0.95, 6.0, 7.7, 8.9], "RPBE": [0.51, 0.51, 10.7, 11.6, 12.1], "log10_prefactor": 16.1}], "CH2CHCH2*": [{"step": "CH2CHCH2* → CH2CHCH* + H*", "rev-vdW-DF2": [0.49, 1.27, 2.0, 4.1, 5.6], "r²SCAN+rVV10": [0.47, 1.38, 0.8, 3.2, 4.8], "optB88-vdW": [0.54, 1.29, 1.8, 4.0, 5.5], "RPBE": [0.59, 1.33, 1.4, 3.6, 5.2], "bonds_at_the_saddle": "C–H 1.84 Å", "log10_prefactor": 15.3}, {"step": "CH2CHCH2* → CH2CH* + CH2*", "rev-vdW-DF2": [0.4, 1.16, 1.6, 3.6, 5.0], "r²SCAN+rVV10": [0.39, 1.17, 1.4, 3.5, 4.9], "optB88-vdW": [0.4, 1.19, 1.2, 3.3, 4.8], "RPBE": [0.43, 1.2, 1.1, 3.2, 4.7], "bonds_at_the_saddle": "C–C 2.31 Å", "log10_prefactor": 13.8}], "CO*": [{"step": "CO* → CO(g)", "values": "as above"}, {"step": "CO* → C* + O*", "rev-vdW-DF2": [1.45, 2.74, -16.5, -11.6, -8.1], "r²SCAN+rVV10": [1.52, 2.84, -17.6, -12.5, -8.9], "optB88-vdW": [1.36, 2.79, -17.1, -12.0, -8.5], "RPBE": [2.04, 3.03, -19.7, -14.2, -10.3], "bonds_at_the_saddle": "C–O 1.86 Å", "log10_prefactor": 12.5}]}, "the_precursor_alone": {"gases_given_off_less_taken_up_per_nm2": {"CO(g)": 29, "H2(g)": 16, "Co(CH2CHCH2)(CO)3(g)": -9.6, "C2H2(g)": 7.1, "C2H4(g)": 0.24, "CH3CHCH2(g)": 0.13}, "left_on_each_nm2": {"C2*": 6.8}, "one_of_its_routes": "Co(CH2CHCH2)(CO)3(g) → Co(s) + 3/2 C2H2(g) + 3 CO(g) + H2(g)", "steps": [{"step": "Co(CH2CHCH2)(CO)3(g) → Co(CH2CHCH2)(CO)3*", "values": "as above"}, {"step": "Co(CH2CHCH2)(CO)3* → Co(CH2CHCH2)(CO)2* + CO*", "values": "as above"}, {"step": "Co(CH2CHCH2)(CO)2* → Co(CH2CHCH2)(CO)* + CO*", "values": "as above"}, {"step": "Co(CH2CHCH2)(CO)* → Co(CH2CHCH2)* + CO*", "values": "as above"}, {"step": "Co(CH2CHCH2)* → Co(CH2CHCH)* + H*", "values": "as above"}, {"step": "Co(CH2CHCH)* → Co* + CH2CHCH*", "values": "as above"}, {"step": "CH2CHCH* → CH2CHC* + H*", "values": "as above"}, {"step": "CH2CHC* → CHC* + CH2*", "values": "as above"}, {"step": "CO* → CO(g)", "times": "3", "values": "as above"}, {"step": "CH2* → CH* + H*", "values": "as above"}, {"step": "CHC* + H* → C2H2*", "values": "as above"}, {"step": "2 CH* → C2H2*", "times": "1/2", "values": "as above"}, {"step": "C2H2* → C2H2(g)", "times": "3/2", "values": "as above"}, {"step": "2 H* → H2*", "values": "as above"}, {"step": "H2* → H2(g)", "values": "as above"}, {"step": "Co* → Co(s)", "values": "as above"}]}, "by_thermodynamics": {"about": "Each reactant's most favourable overall reaction by itself or with the film, whatever its rate, among the calculated solids and this network's gases, by rev-vdW-DF2's free energy at 300 °C.", "Co(CH2CHCH2)(CO)3": {"reaction": "4 CoSi(s) + Co(CH2CHCH2)(CO)3(g) → 5/2 Co2Si(s) + 3/2 SiO2(s) + 19/4 C(s) + 5/4 CH4(g)", "electronic energy, and free energy at 200, 300 and 400 °C with each gas at 1 bar, in eV": {"rev-vdW-DF2": [-8.73, -8.06, -7.93, -7.79], "r²SCAN+rVV10": [-9.76, -9.09, -8.96, -8.82], "optB88-vdW": [-9.29, -8.63, -8.49, -8.35], "RPBE": [-6.76, -6.1, -5.97, -5.83]}, "agreement": "The functionals agree on the sign at 300 °C, where they differ by up to 2.99 eV, or 38% of its mean size."}, "SiH4": {"reaction": "CoSi(s) + SiH4(g) → CoSi2(s) + 2 H2(g)", "electronic energy, and free energy at 200, 300 and 400 °C with each gas at 1 bar, in eV": {"rev-vdW-DF2": [-0.4, -0.92, -1.02, -1.12], "r²SCAN+rVV10": [-0.43, -0.95, -1.04, -1.14], "optB88-vdW": [-0.32, -0.84, -0.93, -1.04], "RPBE": [-0.15, -0.67, -0.77, -0.87]}, "agreement": "The functionals agree on the sign at 300 °C, where they differ by up to 0.27 eV, or 29% of its mean size."}}, "decomposition_in_the_gas": {"method": "Single points in Gaussian bases in our DFT code, on PBE0-D3(BJ) structures, for the single steps that a search with the learned potential OrbMol-v2 found likeliest. Saddles have transition-state theory's rates, and bonds that break without one a ceiling, from rejoining at every collision. The rates are for 10 Pa of the vapour in 100 Pa of N2, and are forward ones alone, so less is lost where the products rejoin. Surfaces, chains and routes of several steps aren't counted, and can be far faster. Against 5 measured rates of silanes' and aluminium alkyls' eliminations at high pressure, the rates were off by a mean factor of 18.1 in ωB97M-V, 19.8 in PBE0-D3(BJ) and 86.0 in r²SCAN-D4. As free-energy barriers, in ωB97M-V, 8 differences between them of over 0.2 eV (0.68 on average) were 29% off, and 100% had the right sign. So ωB97M-V missed our pass mark (tenfold, with differences under 50% off and 85% right in sign). No transition metal's rate was checked, nor the slowing at low pressure. These rates aren't in the simulation.", "Co(CH2CHCH2)(CO)3": {"fastest_at_400_°C": "Co(CH2CHCH2)(CO)3 → Co(CH2CHCH2)(CO)2 + CO", "log10 of a ceiling on the calculated channels' forward rate per second at 200, 300 and 400 °C": {"ωB97M-V": [5.6, 6.3, 6.6], "PBE0-D3(BJ)": [4.8, 5.8, 6.3], "r²SCAN-D4": [3.1, 4.9, 5.8], "ωB97M(2)": [0.8, 3.6, 5.1], "CCSD(T)": [4.6, 5.7, 6.3]}}, "SiH4": {"fastest_at_400_°C": "SiH4 → SiH2 + H2", "doubts": ["This molecule is one of the check's. At 837 °C and high pressure, ωB97M-V's rate for single molecules is 7.4 times too slow."], "log10 of the calculated channels' forward rate per second at 200, 300 and 400 °C": {"ωB97M-V": [-13.9, -9.4, -6.3], "PBE0-D3(BJ)": [-14.8, -10.2, -6.9], "r²SCAN-D4": [-15.2, -10.5, -7.2], "ωB97M(2)": [-14.9, -10.2, -7.0], "CCSD(T)": [-14.4, -9.8, -6.7]}}}}, "simulated_growth": {"about": "Simulated every 25 °C. Growth is the metal's atoms a nm² in the last cycle, and counts from 0.15. It's unlimited, as in chemical vapour deposition, if it's over 30 or if a dose of the precursor by itself still deposits over a quarter as much after 200 to 1,900 s of it, on the shared steps, which lack any traps or routes that this cycle's add. That deposit may then still be changing, by tenfold or more. What one reactant deposits otherwise is named at about that share, and etching is a net loss of the metal. Such rates assume an endless supply of gas. Self-limited growth needn't be saturated, since the cycle may clear the residues that stop a reactant by itself. A window is where growth is self-limited, the metal's share of the deposit is within 9 at.% of the film's, the precursor doesn't go on depositing with its residues, and no foreign solid is named. One is named only if it's favoured at the end of every dose (in unlimited growth, of the precursor's), among the elements and the incomplete set of compounds, nearly all binary, that were calculated. The face also has to hold over one atom a nm² of each of its foreign elements, even if only in whole ligands, so a solid may be favoured within a window too. Of several, the one that gains most for each of its atoms is named, though another may be more stable. Wherever growth passed those tests as self-limited, up to five cycles were also run with the precursor's dose 100 times as long, and likewise with that of any co-reactant with Al or Zn. The precursor's part of a deposit is its metal, and that co-reactant's is all the rest. Unless that part was then under 4.5 atoms a nm², or under 7.5 times the usual growth, whole runs followed with the dose 10 and 100 times as long, and one that swings gives its mean. A rise from one length to the next is steep if each usual dose's length adds over 0.15 atoms a nm², and over a quarter of the usual growth. Growth doesn't count as self-limited where that part passes 45 atoms a nm² (80 for the precursor on a metal, with a co-reactant of Si or B, or with one of Al or Zn where the precursor alone deposits under 0.15) with or after a steep rise, even if it then levels off. Where the hundredfold dose gave under 45, but over 13.5 and over 22.5 times the usual growth, a dose 1,000 times as long was run too, which counts only if its own rise is steep. All those runs start from the clean face, which a longer dose can poison sooner, so a rise can be missed. All four functionals put every checked deposition from a halide, a carbonyl or RuO4 too far uphill, by about half of its enthalpy's mean size, so a lack of growth, or etching, may be false even where they agree.", "doubt": "Any metal from the precursor by itself grows at this compound face's rates, though it would soon cover the face, so such growth may be false. At 250 °C in rev-vdW-DF2 the deposit rises in step with the precursor's dose, though the precursor alone deposits almost nothing. That run has only the shared steps, and may crowd the precursor's own O, N or Si differently, so either result may be false. The precursor's carbon has no sink in the model's main runs, so any that stays shuts the face, and limits the growth by assumption. A lack of deposition by the precursor alone, or a window's upper end, is therefore no sign that it's stable. In the other limit, if its carbon can also become graphite with no barrier, which may be too easy, the precursor alone first goes on depositing at 200 °C in rev-vdW-DF2. Only bare C atoms and chains become graphite, so any other fragments can jam the face, and delay that by over 100 K. Growth counts as self-limited at 375 to 575 °C in RPBE, though it's unlimited at a lower temperature. Only thresholds tell the two apart, so it may still rise in step with the dose. ", "rev-vdW-DF2": {"outcomes": {"50 °C": "no growth of CoSi, with solid SiC favoured", "75 to 150 °C": "no growth of CoSi, with solid C favoured", "175 °C": "self-limited growth, off the film's composition, with solid SiC favoured", "200 °C": "unlimited growth, off the film's composition, with solid C favoured", "225 °C": "no growth of CoSi, with solid SiC favoured", "250 °C": "growth, off the film's composition, with solid C favoured; the deposit rises steeply with a longer dose of Co(CH2CHCH2)(CO)3, to several layers", "275 to 425 °C": "unlimited growth, off the film's composition, with solid C favoured", "450 °C": "unlimited growth, off the film's composition, with solid C favoured; the precursor by itself deposits more if its residues can form Co3C (which is unstable to its elements at 300 °C, and so stands for an impure film)", "475 to 650 °C": "unlimited growth, off the film's composition, with solid C favoured; a dose converts or removes nearly all of the main solid within reach, so the amounts may depend on that assumed depth; the precursor by itself deposits more if its residues can form Co3C (which is unstable to its elements at 300 °C, and so stands for an impure film)"}, "°C": [100, 150, 200, 250, 300, 350], "Co in a cycle": [0.034, 0.051, 0.17, 2.9, 4.2, 5.3], "Si in a cycle": [0.068, 0.1, 0.33, 0.73, 5.8, 8.5, 11], "Co from the precursor alone, with no sink for its carbon": [0.006, 0.012, 0.075, 2.5, 3.5], "Co from the precursor alone, if its residues can form solids, and its carbon graphite, with no barrier": [0.006, 0.014, 0.8, 12, 79, 520, 2600], "atoms a nm² in a cycle with longer doses of Co(CH2CHCH2)(CO)3": {"250 °C": {"times as long": [1, 10, 100], "Co": [5.4, 65], "Si": [0.73, 11, 130]}}, "still_changing_in_the_last_cycle": "100 to 125 °C", "earlier_cycles_that_did_grow_where_the_last_doesn't,_if_ten_or_more": {"100 °C": 12, "125 °C": 65, "150 °C": 13, "225 °C": 11}, "C left in broken ligands by its first dose": [0.48, 4.7, 12, 12, 13, 14, 14], "at_150_°C_where_the_cycles_give_no_growth": {"left_on_each_nm2": {"CH2CHC*": 2.2, "C2*": 0.19}, "most_limiting_step": "CH2CHC* → CHC* + CH2*, in the dose and purge of SiH4. Its barrier on the bare face is 1.49 eV. Made ten times faster both ways, it raises the growth a few cycles later from 0.051 to 0.78, the most of 23 tried that pile up no residue. Over the last 20 of 200 more cycles the mean growth is 0.23 with that haste, and 0.053 without."}}, "r²SCAN+rVV10": {"°C": [100, 150, 200, 250, 300, 350], "Co in a cycle": [0.29, 0.024], "Si in a cycle": [0.58, 0.048], "Co from the precursor alone, with no sink for its carbon": [0.0065, 0, 0, 0.024, 0.19], "Co from the precursor alone, if its residues can form solids, and its carbon graphite, with no barrier": [0.0065, 0], "still_changing_in_the_last_cycle": "125 to 150 °C", "earlier_cycles_that_did_grow_where_the_last_doesn't,_if_ten_or_more": {"175 °C": 31}, "C left in broken ligands by its first dose": [0.53, 2.6, 13, 13, 13, 14], "at_100_°C_where_the_cycles_give_no_growth": {"most_limiting_step": "Co(CO)* → Co* + CO*, in the dose and purge of SiH4. Its barrier on the bare face is 0.37 eV. Made ten times faster both ways, it raises the growth a few cycles later from 0.061 to 0.17, the most of 11 tried that pile up no residue. Over the last 20 of 200 more cycles the mean growth is 0.081 with that haste, and 0.049 without. It makes a bare adatom, which real growth may not need."}}, "optB88-vdW": {"outcomes": {"50 to 75 °C": "no growth of CoSi, with solid SiC favoured", "100 to 150 °C": "no growth of CoSi, with solid C favoured", "175 °C": "self-limited growth, off the film's composition, with solid C favoured", "200 to 550 °C": "unlimited growth, off the film's composition, with solid C favoured", "575 to 650 °C": "unlimited growth, off the film's composition, with solid C favoured; the precursor by itself deposits more if its residues can form Co3C (which is unstable to its elements at 300 °C, and so stands for an impure film)"}, "°C": [100, 150, 200, 250, 300, 350], "Co in a cycle": [0.031, 0.049, 0.88, 2.7, 27, 180, 740], "Si in a cycle": [0.098, 1.8, 5.5, 53, 360, 1500], "Co from the precursor alone, with no sink for its carbon": [0.0053, 0.26, 3.1, 27, 180, 740], "Co from the precursor alone, if its residues can form solids, and its carbon graphite, with no barrier": [0.0053, 0.03, 0.32, 5.9, 38, 290, 1700], "still_changing_in_the_last_cycle": "100 to 150 °C", "earlier_cycles_that_did_grow_where_the_last_doesn't,_if_ten_or_more": {"125 °C": 13, "150 °C": 19}, "C left in broken ligands by its first dose": [0.71, 8.1, 11, 10, 10, 10, 10], "at_150_°C_where_the_cycles_give_no_growth": {"left_on_each_nm2": {"Si*": 14, "CH2CHC*": 3.5, "Co(CH2CHCH)*": 0.55}, "most_limiting_step": "Co(CH2CHCH2)* → Co* + CH2CHCH2*, in the dose and purge of SiH4. Its barrier on the bare face is 1.12 eV. Made ten times faster both ways, it raises the growth a few cycles later from 0.048 to 0.19, the most of 23 tried that pile up no residue. Over the last 20 of 200 more cycles the mean growth is 0.074 with that haste, and 0.042 without. It makes a bare adatom, which real growth may not need."}}, "RPBE": {"outcomes": {"50 to 200 °C": "no growth of CoSi, with solid C favoured", "225 to 275 °C": "unlimited growth, off the film's composition, with solid C favoured", "300 to 325 °C": "unlimited growth, off the film's composition", "350 °C": "unlimited growth, off the film's composition; the precursor by itself deposits more if its residues can form Co3C (which is unstable to its elements at 300 °C, and so stands for an impure film)", "375 to 525 °C": "self-limited growth, off the film's composition", "550 to 575 °C": "self-limited growth, off the film's composition, with solid C favoured", "600 to 650 °C": "no growth of CoSi, with solid C favoured"}, "°C": [100, 150, 200, 250, 300, 350], "Co in a cycle": [0.006, 0.011, 0.081, 0.3, 0.31, 0.29, 0.26], "Si in a cycle": [0.012, 0.022, 0.16, 0.61, 0.63, 0.58, 0.52], "Co from the precursor alone, with no sink for its carbon": [0.0075, 0.012, 0.018, 0.13, 0.23, 0.041], "the same if its residues can form solids": [0.0075, 0.012, 0.018, 0.13, 0.23, 0.18, 0.073], "Co from the precursor alone, if its residues can form solids, and its carbon graphite, with no barrier": [0.0076, 0.01, 0.021, 0.29, 0.33, 0.3], "atoms a nm² in a cycle with longer doses of Co(CH2CHCH2)(CO)3": {"375 °C": {"times as long": [1, 10, 100], "Co": [0.28, 2.3, 6.9], "Si": [0.56, 4.6, 14]}, "400 °C": {"times as long": [1, 10, 100], "Co": [0.26, 1.9, 5.7], "Si": [0.52, 3.9, 11]}}, "C left in broken ligands by its first dose": [0.94, 1.0, 0.86, 0.8, 0.56, 0.51, 0.53], "at_200_°C_where_the_cycles_give_no_growth": {"left_on_each_nm2": {"Si*": 14, "CH2CHC*": 0.59, "CO*": 0.33, "C2*": 0.096}, "most_limiting_step": "CH2CHC* → CHC* + CH2*, in the dose and purge of SiH4. Its barrier on the bare face is 1.53 eV. Made ten times faster both ways, it raises the growth a few cycles later from 0.081 to 0.19, the most of 31 tried that pile up no residue. Over the last 20 of 200 more cycles the mean growth is 0.19 with that haste, and 0.081 without."}}, "rev-vdW-DF2, if every adsorbate crowds every other": {"50 to 75 °C": "no growth of CoSi", "100 °C": "no growth of CoSi, with solid C favoured", "125 to 575 °C": "no growth of CoSi", "600 to 650 °C": "no growth of CoSi; the precursor by itself deposits more if its residues can form Co3C (which is unstable to its elements at 300 °C, and so stands for an impure film)"}}, "one_simulated_cycle": {"about": "Cycle 35 of rev-vdW-DF2's simulation at 250 °C, on each nm². Only the largest amounts are given.", "doses": [{"dose": "Co(CH2CHCH2)(CO)3", "gases_given_off_less_taken_up": {"CO(g)": 1.1, "H2(g)": 0.42, "C2H2(g)": 0.37, "Co(CH2CHCH2)(CO)3(g)": -0.37, "C2H4(g)": 0.015}, "left_after_its_purge": {"Si*": 15, "C2*": 6.6}, "change_in_solids": {"CoSi2(s)": 0.35}}, {"dose": "SiH4", "gases_given_off_less_taken_up": {"H2(g)": 1.4, "SiH4(g)": -0.73, "C2H2(g)": 0.16}, "left_after_its_purge": {"Si*": 15, "C2*": 6.5}, "change_in_solids": {}}]}, "simulated_window_up_to_400_°C": {"rev-vdW-DF2": "none", "r²SCAN+rVV10": "none", "optB88-vdW": "none", "RPBE": "none", "agreement": "No functional has one.", "rev-vdW-DF2, if every adsorbate crowds every other": "none", "self-limited growth, without the window's other conditions": {"rev-vdW-DF2": "175 °C", "r²SCAN+rVV10": "125 to 150 °C", "optB88-vdW": "175 °C", "RPBE": "375 to 400 °C"}}}